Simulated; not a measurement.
{"formula": "RbZn4AsP2", "space_group": "P4/mmm", "property": "orbital make-up of the electronic states", "method": {"name": "r²SCAN, with Löwdin's projections of the states", "program": "our DFT code", "known_error": "In our tests on 61 crystals, our DFT code and VASP agreed within 0.05 eV on a centre and 1 point on a share nine times in ten, but another choice of orbitals often changes a share by 10 to 60% of itself, and typically moves a centre by 0.1 eV, or by 0.3 for an early metal's d and 0.7 for a metal's p."}, "notes": ["Our DFT code projects the states on free atoms' orbitals, made orthogonal by Löwdin's method, and our own script averages over energy, so counts and shares are approximate.", "A shell's centre is the mean energy of the middle 80% of its filled states, over all its element's atoms, and its marks are the means around their 10% and 90% points. Its count includes its share of the bonds, so a formally empty shell has one too.", "In our tests against measurement (in arXiv:1505.05245 and arXiv:2007.11150), r²SCAN put the d states of Zn and Cd 1.6 to 3.2 eV too high.", "Energies are from the valence-band top, and states are counted down to −17 eV. A shell may have gaps between its marks, so its centre is a mean and needn't be a level. Weight in a distant band can pull a mark far out, and the centre too.", "The shares of the highest filled and the lowest empty state are means over any states that are degenerate with them. Those within 0.3 eV can differ, since a flatter band nearby can outweigh that state.", "These states are calculated without spin–orbit coupling, which would split Rb 4p."], "caution": "Some of these results are doubtful; see the notes after them.", "values": {"filled_shells": {"Rb 4p": {"electrons_per_atom": 6.0, "centre_eV": -11.92, "lower_mark_eV": -12.2, "upper_mark_eV": -11.5}, "Zn 3d": {"electrons_per_atom": 10.0, "centre_eV": -7.52, "lower_mark_eV": -7.9, "upper_mark_eV": -7.1}, "As 4s": {"electrons_per_atom": 1.8, "centre_eV": -11.27, "lower_mark_eV": -12.5, "upper_mark_eV": -5.0}, "As 4p": {"electrons_per_atom": 4.8, "centre_eV": -3.32, "lower_mark_eV": -6.9, "upper_mark_eV": -0.8}, "P 3p": {"electrons_per_atom": 4.6, "centre_eV": -2.66, "lower_mark_eV": -6.0, "upper_mark_eV": -0.9}}, "shares_within_0.3_eV_of_the_valence_band_top_percent": {"P 3p": 51, "As 4p": 41, "Zn 3d": 6, "the rest": 3}, "shares_within_0.3_eV_of_the_conduction_band_bottom_percent": {"As 4p": 3, "Zn 3d": 1, "P 3p": 1, "the rest": 95}, "shares_of_the_highest_filled_state_percent": {"P 3p": 49, "As 4p": 44, "Zn 3d": 6, "the rest": 1}, "shares_of_the_lowest_empty_state_percent": {"Zn 3d": 1, "the rest": 99}}, "structure": {"cell": {"a": 4.069, "c": 10.285}, "sites": [["Rb", "1a", 0, 0, 0], ["Zn", "4i", 0, 0.5, 0.3383], ["As", "1b", 0, 0, 0.5], ["P", "2h", 0.5, 0.5, 0.2143]], "relaxed_in": "r²SCAN", "starting_structure": "a calculated one, made by putting other elements into a structure from the Materials Project or the Crystallography Open Database and relaxing it with the learned potential PET-OMat"}, "ground_state": {"method": "r²SCAN", "program": "our DFT code", "energy_above_hull_meV_per_atom": 12, "magnetic_order": "none"}, "notes_on_the_results": {"notes": ["The highest energy at which Rb 4p holds most of the states is −11.69 eV, with no empty range between that and the next filled states.", "The rest of the states lies in shells that aren't named, such as most elements' outer s, or in no orbital, as between the atoms. At the conduction-band bottom it is so large that the named shells are a poor description. Most metals' empty p shells aren't projected on, so their neighbours' counts and shares take in part of that weight.", "The remaining notes are on the crystal's structure and ground state.", "Another structure of this formula, one from our own calculations in space group P4mm, lies 11 meV per atom below the crystal.", "At its size, the gap in r²SCAN is typically 20 to 40% too narrow, by our tests, and can be under half the real one."]}, "run_times": {"this_property": ["Our DFT code, r²SCAN single point with density of states (8 atoms, 147 k-points, 1,176-point k-mesh for the density of states): 12 s on 16 vCPUs (Intel Xeon)."]}}